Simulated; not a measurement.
{"material": "Pm-3m YAg(100) on Fm-3m LaS(100)", "family": "joints between two conductors", "design": {"substrate": "LaS", "film": "YAg", "fit": 1}, "method": "One abrupt interface between two stoichiometric slabs in vacuum, at 0 K, with the film strained to the substrate. Each crystal was relaxed beforehand in r²SCAN+rVV10 in VASP. The learned potential PET-MAD ranked its faces and endings, and with D3 chose the arrangement, and but for a ferromagnet set the film's thinning and inner displacements and each slab's far face, which DFT holds as they are. r²SCAN+rVV10 in our DFT code (PAW, 480 eV, dipole correction) relaxed up to 6 Å on each side of the interface, and the same atoms of each slab alone, for up to three pairs of endings. The values are those of the pair with the highest work of separation less what its two cuts cost in the potential.", "check_against_measurements": {"summary": "The works were compared with published values for 30 pairs. The 6 pairs of solid elements, whose values rest on estimated surface energies, were 0.27 J/m² off (root mean square), but the 24 of a metal on a carbide, nitride or boride, mostly measured as liquid drops and then raised by 28% (the median by which the solid metals' calculated surface energies exceed their liquids' measured surface tensions), were 1.3 J/m² too high on average, and their differences hardly beat predicting none (1.15 against 1.26 J/m²). The work functions of 41 faces, nearly all of elements, were 0.31 eV off, and 0.11 eV too low on average. Works between other compounds, and the distance, are unchecked. About a fifth of the library was added after this comparison: most of its magnets, ordered alloys and semimetals, every crystal of over 24 atoms, and those with Pr, Nd or a noble gas.", "properties": {"work of separation": {"bar": "missed, with an error in a change of 1.18 J/m², against a bar of 0.45 and 1.44 for predicting no change", "least_change_taken_as_resolved": "1.45 J/m²"}, "contact potential": {"bar": "missed, with an error in a change of 0.41 eV, against a bar of 0.30 and 0.82 for predicting no change", "least_change_taken_as_resolved": "0.45 eV"}}}, "warnings": ["Nothing tests whether the two crystals would react, or whether this interface could be grown. Other faces, endings or oxygen contents can give very different values."], "caution": "Some of these results are doubtful; see the notes after them.", "substrate": {"formula": "LaS", "space_group": "Fm-3m", "lattice_lengths_A": [5.866, 5.866, 5.866], "face": "(100)", "cells_in_the_ending": 1, "outer_planes_before_relaxing": "LaS, LaS at 2.9 Å", "bare_work_function_eV": 2.07}, "film": {"formula": "YAg", "space_group": "Pm-3m", "lattice_lengths_A": [3.61, 3.61, 3.61], "face": "(100)", "cells_in_the_ending": 1, "outer_planes_before_relaxing": "Y, Ag at 1.8 Å", "bare_work_function_eV": 3.26}, "fit": "5 cells of YAg(100) on 4 of LaS(100), with [02-1] along [011], in 68.8 Å² and 72 atoms; the film is strained by +2.8% and +2.8% in the plane and −3.0% along its normal", "values": {"work_of_separation_J_per_m2": 1.35, "shortest_distance_across_A": 2.73, "contact_potential_eV": 1.19}, "standard_errors": {}, "definitions": {"work_of_separation_J_per_m2": "The energy to part the interface into two relaxed slabs, with the film still strained.", "shortest_distance_across_A": "The shortest distance between an atom of the substrate and one of the film.", "contact_potential_eV": "The film's work function less the substrate's, on the bare faces that join."}, "search": ["the learned potential PET-MAD, with D3's dispersion, relaxed 32 placings of 2 pairs of endings, and has a work of separation of 1.41 J/m² for this one", "LaS ends, before relaxing and in one cell of its face, in LaS, LaS at 2.9 Å", "YAg ends, before relaxing and in one cell of its face, in Y, Ag at 1.8 Å"], "other_endings": ["in the same DFT with YAg ending in Ag, Y at 1.8 Å, which ranks 0.05 J/m² behind: contact potential +2.07 eV and work of separation 1.31 J/m²"], "bonding": "shortest distance across 2.73 Å (Y–S, the film's atom first); contacts within 1.17 times their covalent radii and 0.7 Å of both atoms' shortest: Y–S 5.8 per nm² at 2.73–2.75 Å, Ag–La 2.9 per nm² at 3.45–3.62 Å, Y–La 1.5 per nm² at 3.67 Å", "structure": {"cell_A": [[8.295, 0.0, 0.0], [0.0, 8.295, 0.0], [0.0, 0.0, 38.4]], "symbols": "La S La S La S La S La S La S La S La S La S La S La S La S La S La S La S La S Ag Y Ag Y Ag Y Ag Y Ag Y Ag Y Ag Y Ag Y Ag Y Ag Y Ag Y Ag Y Ag Y Ag Y Ag Y Ag Y Ag Y Ag Y Ag Y Ag Y", "substrate_atoms": 32, "positions_from_the_learned_potential_A": [[2.07, 2.08, 7.5], [8.29, 0.01, 7.25], [8.3, 0.0, 10.29], [2.07, 2.08, 10.3], [2.07, 2.07, 13.21], [0.0, 8.29, 13.27], [0.02, 8.28, 16.26], [2.07, 2.08, 16.12], [2.07, 6.23, 7.5], [8.29, 4.15, 7.25], [8.3, 4.15, 10.29], [2.07, 6.23, 10.3], [2.08, 6.22, 13.2], [8.3, 4.15, 13.27], [8.29, 4.19, 16.26], [2.1, 6.2, 16.1], [6.22, 2.08, 7.5], [4.15, 0.01, 7.25], [4.15, 0.0, 10.29], [6.22, 2.08, 10.3], [6.23, 2.07, 13.22], [4.15, 8.29, 13.27], [4.14, 8.28, 16.25], [6.24, 2.06, 16.16], [6.22, 6.23, 7.5], [4.15, 4.15, 7.25], [4.15, 4.15, 10.29], [6.22, 6.23, 10.3], [6.23, 6.22, 13.22], [4.15, 4.15, 13.21], [4.17, 4.12, 16.13], [6.21, 6.23, 16.17], [0.52, 2.1, 31.15], [1.35, 4.58, 29.53], [0.52, 2.1, 27.76], [1.35, 4.58, 26.03], [0.52, 2.1, 24.28], [1.43, 4.59, 22.36], [0.26, 2.03, 21.21], [2.5, 5.71, 18.79], [2.18, 7.07, 31.15], [3.01, 1.26, 29.53], [2.18, 7.08, 27.76], [3.01, 1.27, 26.03], [2.18, 7.07, 24.28], [3.02, 1.24, 22.37], [3.67, 8.23, 19.62], [2.09, 2.3, 18.86], [5.5, 0.44, 31.15], [6.33, 2.92, 29.53], [5.5, 0.44, 27.76], [6.33, 2.92, 26.03], [5.5, 0.44, 24.28], [6.25, 3.13, 22.49], [5.89, 0.39, 21.15], [6.28, 2.17, 18.9], [7.16, 5.42, 31.15], [7.99, 7.9, 29.53], [7.16, 5.42, 27.76], [7.99, 7.9, 26.03], [7.16, 5.41, 24.28], [8.01, 7.8, 22.84], [8.22, 4.51, 19.76], [0.42, 7.75, 19.84], [3.84, 3.76, 31.15], [4.67, 6.24, 29.53], [3.84, 3.76, 27.76], [4.67, 6.24, 26.03], [3.84, 3.75, 24.28], [4.56, 6.28, 22.37], [4.18, 3.85, 20.41], [5.92, 6.11, 18.93]], "relaxed_positions_A": [[2.07, 2.08, 7.5], [8.29, 0.01, 7.25], [8.3, 0.0, 10.29], [2.07, 2.08, 10.3], [2.07, 2.06, 13.2], [-0.0, 8.28, 13.25], [0.0, 8.24, 16.2], [2.06, 2.03, 16.09], [2.07, 6.23, 7.5], [8.29, 4.15, 7.25], [8.3, 4.15, 10.29], [2.07, 6.23, 10.3], [2.08, 6.2, 13.19], [8.29, 4.13, 13.26], [8.28, 4.13, 16.22], [2.07, 6.17, 16.07], [6.22, 2.08, 7.5], [4.15, 0.01, 7.25], [4.15, 0.0, 10.29], [6.22, 2.08, 10.3], [6.22, 2.06, 13.22], [4.14, 8.28, 13.27], [4.12, 8.26, 16.24], [6.23, 2.02, 16.13], [6.22, 6.23, 7.5], [4.15, 4.15, 7.25], [4.15, 4.15, 10.29], [6.22, 6.23, 10.3], [6.21, 6.2, 13.22], [4.15, 4.13, 13.22], [4.15, 4.1, 16.15], [6.21, 6.19, 16.13], [0.57, 2.21, 31.18], [1.4, 4.69, 29.56], [0.57, 2.21, 27.79], [1.4, 4.69, 26.05], [0.57, 2.2, 24.3], [1.48, 4.7, 22.36], [0.37, 2.1, 21.22], [2.38, 5.74, 18.75], [2.23, 7.18, 31.18], [3.06, 1.37, 29.56], [2.23, 7.18, 27.79], [3.06, 1.37, 26.05], [2.23, 7.18, 24.3], [3.09, 1.36, 22.39], [3.66, 8.19, 19.66], [2.13, 2.3, 18.81], [5.55, 0.55, 31.18], [6.37, 3.03, 29.56], [5.55, 0.55, 27.79], [6.37, 3.03, 26.05], [5.54, 0.54, 24.3], [6.32, 3.2, 22.47], [5.88, 0.45, 21.14], [6.23, 2.18, 18.85], [7.21, 5.52, 31.18], [8.03, 8.01, 29.56], [7.21, 5.53, 27.79], [8.03, 8.01, 26.05], [7.2, 5.52, 24.3], [8.03, 7.93, 22.85], [8.14, 4.51, 19.82], [0.41, 7.86, 19.83], [3.89, 3.86, 31.18], [4.72, 6.35, 29.56], [3.89, 3.87, 27.79], [4.72, 6.35, 26.05], [3.89, 3.86, 24.3], [4.63, 6.34, 22.37], [4.19, 3.92, 20.38], [5.92, 6.11, 18.87]], "largest_force_eV_per_A": 0.029}, "notes_on_the_results": {"known_limit": "Where a line on other endings gives only their values, their warnings weren't printed. Such an ending may have a field, charge in its bands, next to no gap or rearranged atoms, as about half of those in a test of junctions did. ", "warnings": ["The interface has rearranged, moving an atom of Ag in YAg by 2.1 Å. The work includes that, and another search could end elsewhere."]}, "run_times": ["structure search with the learned potential PET-MAD and D3 (72 atoms): 103 s on 16 vCPUs (AMD EPYC).", "r²SCAN+rVV10 relaxation of a slab in our DFT code, 5 runs (32 to 72 atoms): 13 to 185 s each on 16 vCPUs (AMD EPYC).", "r²SCAN+rVV10 single point of a slab in our DFT code, 5 runs (32 to 72 atoms): 15 to 128 s each on 16 vCPUs (AMD EPYC, Intel Xeon)."]}